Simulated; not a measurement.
{"formula": "MgPtZn2", "space_group": "I4/mmm", "property": "phonon-limited electrical resistivity", "method": {"name": "Harmonic phonons and their coupling to the electrons by linear response in PBEsol, with spin–orbit coupling, and then the Boltzmann equation, whose result our own script scales to the converged plasma energy", "program": "dft", "known_error": "In our tests on 16 heavy metals it gave 0.6 to 1.3 times the measured resistivities, and typically 0.85 times."}, "notes": ["Mg and Zn are ordered here on sites with like surroundings, over which a real sample may mix them at random. The resistivity is the ordered model's. Scattering by disorder is left out, and can far outweigh the phonons', so the disordered alloy's may be many times higher.", "The mesh of phonons stands for a supercell 11 Å wide. The electrons' smearing of 0.4 eV, with which the phonons were calculated, can hide a weak charge-density wave. For the sums over the Fermi surface, the phonons and their coupling were interpolated onto a much denser mesh.", "The resistivity that is given without an axis is the inverse of the conductivity's mean over directions, the mean free path is a mean too, and the plasma energy a root mean square.", "In our tests on 19 superconductors, which were without spin–orbit coupling, λ in PBEsol missed the value inferred from experiment by a factor of 1.4 on average.", "It's in PBEsol since we don't run r²SCAN's linear response with spin–orbit coupling."], "caution": "Some of these results are doubtful; see the notes after them.", "values": {"resistivity_300K_microohm_cm": 7.8, "resistivity_by_axis_300K_microohm_cm": {"a": 6.7, "c": 12}, "resistivity_rise_300K_percent_per_K": 0.35, "resistivity_77K_microohm_cm": 1.5, "resistivity_of_8nm_wire_along_best_of_three_axes_300K_microohm_cm": 19, "current_weighted_mean_free_path_300K_nm": 17, "drude_lifetime_300K_fs": 16, "electronic_thermal_conductivity_by_wiedemann_franz_300K_W_per_m_K": 94, "plasma_energy_eV": 6.4, "plasma_energy_by_axis_eV": {"a": 6.9, "c": 5.2}, "root_mean_square_fermi_speed_1e6_m_per_s": 1.0, "states_of_both_spins_at_fermi_level_per_eV_per_atom": 0.23, "electron_phonon_coupling_lambda": 0.27, "transport_electron_phonon_coupling": 0.28, "phonon_energy_below_which_half_of_the_transport_coupling_lies_meV": 10, "phonon_energy_below_which_half_of_the_resistivity_at_77K_lies_meV": 9.7}, "structure": {"cell": {"a": 3.836, "c": 7.979}, "sites": [["Mg", "2a", 0, 0, 0], ["Pt", "2b", 0, 0, 0.5], ["Zn", "4d", 0, 0.5, 0.25]], "relaxed_in": "r²SCAN", "starting_structure": "a calculated one from the Open Quantum Materials Database"}, "ground_state": {"method": "r²SCAN", "program": "dft", "energy_above_hull_meV_per_atom": 4, "magnetic_order": "none"}, "notes_on_the_results": {"notes": ["The values aren't for the structure given, but for the one to which it relaxes again in PBEsol without spin–orbit coupling, where its volume is 1.1% smaller.", "In μΩ cm, the resistivity is 1207 times the transport coupling, λ_tr, over the square of the plasma energy in eV, times 0.97 for how fully 300 K excites the phonons, and times 0.94 for the rest: the current favours the states that scatter least, and the bands change within kT of the Fermi level. The rise with temperature and the value at 77 K are by Ziman's formula, which at 77 K lay 10 to 80% above the full Boltzmann equation in our tests.", "The wire is a square one along a, the best of three directions at right angles, whose walls scatter every electron diffusely. Wires in other directions may differ: in our two tests on cubic metals, they gave up to 7% more in NiAl, and about twice as much in ReO₃.", "The mean free path isn't scaled to the converged plasma energy, and its convergence with the mesh for the Fermi surface wasn't checked. With an eighth of the points on the mesh for the Fermi surface, the resistivity comes out within 1%, and the wire's differs by under 1%. The full mesh's density of states is within 3% of the converged one. The phonons' own mesh wasn't refined. The phonons were calculated directly at none of the wavevectors that would double the primitive cell, so an instability there could be missed.", "The remaining notes are on the crystal's structure and ground state.", "Learned potentials relaxed some other structures of this formula and put them higher, and DFT didn't calculate them, so one may still be lower."]}, "run_times": {"this_property": ["PBEsol single point (4 atoms, 147 k-points): 4 s on 4 vCPUs (Intel Xeon).", "PBEsol relaxation, 2 runs (4 atoms): 10 s (600 k-points, 7 steps) and 21 s (3,456 k-points, 5 steps) on 4 vCPUs (Intel Xeon).", "PBEsol+SOC DFPT electron–phonon coupling with its ground state, Boltzmann resistivity and Eliashberg equations (4 atoms, 9×9×9 k-mesh, 3×3×3 q-mesh, 22×22×22 fine k- and q-mesh): 44 min on 60 vCPUs (Intel Xeon).", "Together these used 44 vCPU-hours."]}}